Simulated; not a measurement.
{"material": "amorphous Ge₃₆P₁₁Se₅₃", "nominal_atomic_percent": {"Ge": 36.0, "P": 11.0, "Se": 53.0}, "how_its_cells_were_made": "A learned potential (a NEP) cooled 6 melts of about 100 atoms (starting temperature 1200 K) at 0.7 K/ps, under 0.3 GPa, and another, PET-MAD, annealed them. VASP, in r²SCAN+rVV10 without spin, then relaxed each glass's atoms and volume at 0 K. The melts were cooled under a load, which was chosen to bring six trial glasses near their measured densities. So fast a quench leaves more disorder than a real glass has, and the composition may really crystallise or unmix.", "cells": 6, "density": {"method": "The volume that VASP's r²SCAN+rVV10 gave after the learned potential's quench.", "known_error": "It was about 4% under the measured density in 32 chalcogenide glasses and films.", "g_per_cm3": 4.27}, "thermal_conductivity": {"method": "Calculated by the harmonic theory of Allen and Feldman, in r²SCAN+rVV10 without spin, by our plane-wave PAW DFT code. That relaxed each cell's atoms again at its volume, to 0.003 eV/Å, and found its force constants by perturbation theory, at 300 eV and Γ. They were interpolated to 4×4×4 wavevectors, with the long-ranged forces of the Born charges. Those forces are left out in cell 6, where the filled and empty levels at that k-point, which may be a defect's, lie within 0.5 eV, and the levels there are smeared by 0.05 eV. A mode's diffusivity sums its couplings to the others by the heat flux, and we gave that sum's delta function a Gaussian's standard deviation of 0.43 to 0.47 meV, which is four spacings of the lower half of the modes. The modes have Bose–Einstein statistics, and the structure is frozen at every temperature. Anharmonicity, the long free paths of sound waves, any electrons' heat and a film's interfaces are left out.", "known_error": "It usually reads low, and it failed its check on changes. For about 35 chalcogenide glasses and films at room temperature, it gave a median of about 0.75 of the measured value, and 0.6 to 1.15 for eight in ten. Most bulk selenides read about 0.7, as did Ge₂Sb₂Te₅, the best-measured film, while one laboratory's films and two Te-rich glasses mostly read high. It followed the changes among bulk Ge–Ga–Se glasses, but among like tellurides it did worse than assuming none. Other temperatures are unchecked, and many such glasses soften or crystallise below 600 K.", "numerical_tests": "In tests on about ten chalcogenide cells, another k-point moved the value at 300 K by up to 4%, and the recommended 500 eV by about 1% at most. Leaving out the Born charges' forces lowered it by 2 to 6%. VASP's force constants, with our own sum, gave 7% more in one cell. Twice the atoms moved GeSe₂'s by −1 ± 3%.", "cautions": ["Some of these results are doubtful; see the notes after them."], "at_300_k_w_per_m_k": 0.17, "its_standard_error_over_the_cells": 0.006, "by_cell_at_300_k_w_per_m_k": {"1": 0.155, "2": 0.156, "3": 0.163, "4": 0.195, "5": 0.172, "6": 0.182}, "thermal_diffusivity_at_300_k_mm2_per_s": 0.122, "by_temperature_w_per_m_k": {"100 K": 0.151, "150 K": 0.162, "200 K": 0.167, "250 K": 0.169, "300 K": 0.17, "400 K": 0.172, "500 K": 0.173, "600 K": 0.173}, "notes_on_the_results": {"cautions": ["In cell 3, some interpolated modes away from Γ are imaginary, and are left out."]}}, "minimum_thermal_conductivity": {"method": "Cahill and Pohl's formula, for comparison, with the speeds of sound from Voigt's averages of VASP's r²SCAN+rVV10 elastic constants. For those a learned potential proposed how the ions follow a strain.", "known_error": "It reads high. For about 35 chalcogenides, the value at 300 K was a median 1.3 times the measured one, and 1.1 to 2.1 for eight in ten. Such cells' Young's moduli average about 14% under the measured ones, so the speeds are probably a little low.", "longitudinal_and_transverse_speeds_km_per_s": [2.59, 1.41], "at_300_k_w_per_m_k": 0.32, "at_high_temperature_w_per_m_k": 0.33}, "thermodynamics": {"method": "Our harmonic sums over the same r²SCAN+rVV10 modes of our DFT code, at constant volume.", "known_error": "They weren't checked against measurements. They leave out anharmonicity, expansion, the glass transition and the configurational entropy.", "heat_capacity_j_per_g_k": {"100 K": 0.227, "150 K": 0.277, "200 K": 0.303, "250 K": 0.318, "300 K": 0.327, "400 K": 0.336, "500 K": 0.341, "600 K": 0.343}, "vibrational_entropy_at_300_k_j_per_k_and_mole_of_atoms": 38.3, "zero_point_energy_mev_per_atom": 30.3}, "vibrations": {"method": "Our sums over the same harmonic r²SCAN+rVV10 modes and Allen–Feldman diffusivities of our DFT code, with the cells pooled. A participation ratio is 1 where all atoms share a mode's energy equally.", "known_error": "They weren't checked against measurements. In four cells of various glasses, VASP's wavenumbers agreed within about 5 cm⁻¹ (root mean square). So small a cell describes the lowest band poorly, and overstates a localised mode's participation ratio.", "columns": ["per cent of the modes", "their mean diffusivity in mm²/s", "per cent of the conductivity at 300 K", "their mean participation ratio at Γ", "per cent of the infrared intensity at Γ, by the Born charges of cells 1, 2, 3, 4 and 5"], "by_wavenumber_per_cm": {"0 to 50": [12.6, 0.344, 38.0, 0.42, 2.0], "50 to 100": [25.0, 0.178, 38.5, 0.43, 6.8], "100 to 150": [15.1, 0.099, 12.7, 0.36, 8.6], "150 to 200": [10.8, 0.036, 3.3, 0.16, 17.0], "200 to 250": [13.0, 0.033, 3.4, 0.17, 24.5], "250 to 300": [12.6, 0.036, 3.4, 0.15, 27.2], "300 to 350": [5.8, 0.015, 0.6, 0.08, 7.7], "350 to 400": [2.7, 0.004, 0.1, 0.04, 3.1], "400 to 450": [2.0, 0.002, 0.0, 0.03, 2.7], "450 to 500": [0.4, 0.0, 0.0, 0.03, 0.4]}}, "dielectric_response": {"method": "Perturbation theory in r²SCAN+rVV10 by our DFT code, on one shifted k-point, with the ions' part from the harmonic modes at Γ. One soft mode can dominate that part in a cell, so these are medians over cells 1, 2, 3, 4 and 5.", "known_error": "These weren't checked against measurements, and defect levels in a quenched cell's gap can inflate them. In 99 chalcogenide cells the electronic constant was a median 6% above that of a method in VASP, and the static one 9%. In cells 1, 2, 3, 4 and 5, the program warned that the k-points may be too few for this response.", "electronic_dielectric_constant": 8.42, "static_dielectric_constant": 14.5, "mean_born_charges_e": {"Ge": 2.22, "P": 0.03, "Se": -1.53}}, "run_times": ["r²SCAN+rVV10 relaxation, perturbation theory with a field and Allen–Feldman sums in our DFT code, 5 runs (96 to 103 atoms): 780 to 1,005 s each on 16 vCPUs (AMD EPYC).", "r²SCAN+rVV10 relaxation, perturbation theory and Allen–Feldman sums in our DFT code (103 atoms): 1,530 s on 16 vCPUs (AMD EPYC)."]}